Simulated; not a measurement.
{"formula": "CsEuCl3", "space_group": "Pm-3m", "property": "surface energy and band edges", "of": {"face": "(2 1 0)", "terminations": ["EuCl2, with CsCl at 1.25 Å beneath it as cut", "CsCl, with EuCl2 at 1.25 Å beneath it as cut"]}, "method": {"name": "r²SCAN+rVV10 on a slab", "program": "dft"}, "notes": ["The cut breaks 14.4 Cs–Cl (3.95 Å) and 4.3 Eu–Cl (2.79 Å) bonds per nm², for the two new faces together.", "The slab's two sides differ, so its energy and stress are their means, and any pair of numbers is in the order of the terminations.", "The slab is bare and stoichiometric. A learned potential (PET-OMat) chose its cut and starting positions, from which r²SCAN+rVV10 relaxed it, with its middle held.", "The remaining notes are on the crystal's structure and ground state.", "A real form can lie above another if it is made at high pressure or temperature. DFT can also misrank two forms, as r²SCAN puts rutile above anatase, and hcp Co above bcc.", "r²SCAN can make the volume of a compound of divalent Eu 5% too small.", "r²SCAN puts europium's filled 4f states too high, so the real gap may be much wider than r²SCAN's.", "r²SCAN+rVV10 can choose the wrong magnetic order, or give one to a crystal that really has none."], "caution": "Some of these results are doubtful; see the notes after them.", "values": {"mean_surface_energy_J_per_m2": null, "ionisation_energy_eV": null, "electron_affinity_eV": null}, "structure": {"cell": {"a": 5.58}, "sites": [["Cs", "1a", 0, 0, 0], ["Eu", "1b", 0.5, 0.5, 0.5], ["Cl", "3c", 0, 0.5, 0.5]], "relaxed_in": "r²SCAN+rVV10", "starting_structure": "a calculated one from the Materials Project", "slab": {"atoms": 40, "thickness_A": 20.0, "surface_cell": {"a": 5.58, "b": 12.48, "gamma": 90.0}}}, "ground_state": {"method": "r²SCAN+rVV10", "program": "dft", "energy_above_hull_meV_per_atom": 17, "magnetic_order": "ferromagnetic"}, "notes_on_the_results": {"notes": ["More than 3.5 Å below the face, neighbouring atoms move 0.5 Å against each other as the slab relaxes, so it may no longer be a piece of this crystal. So its figures are unreliable, and none is given as a value.", "The remaining notes are on the crystal's structure and ground state.", "Another structure of this formula, one from the Materials Project in space group Pnma, lies 13 meV per atom below the crystal."], "on_the_method": {"known_error": "None applies, since it gives no value."}}, "run_times": {"this_property": ["The learned potential PET-OMat, first guess at the structure, which DFT may not use (5 atoms): 9 s on 4 vCPUs (AMD EPYC).", "The learned potential PET-OMat, screening and relaxations of candidate slabs, 3 runs (at most 96 atoms): from 51 s (1 face) to 2.4 min (7 faces) on 16 vCPUs (AMD EPYC), summing to 4.3 min.", "r²SCAN+rVV10 single point, 15 runs (spin-polarised): from 11 s (20 atoms, 16 k-points, cell with vacuum) to 5.3 min (40 atoms, 50 k-points, cell with vacuum) on 16 vCPUs (AMD EPYC), summing to 23 min.", "r²SCAN+rVV10 single point, 8 runs (spin-polarised): from 11 s (5 atoms, 80 k-points) to 97 s (5 atoms, 1,300 k-points) on 4 vCPUs (AMD EPYC), summing to 4.2 min.", "r²SCAN+rVV10 relaxation in a fixed cell, 10 runs (spin-polarised, cell with vacuum): from 21 s (15 atoms, 9 k-points, 5 steps) to 8.4 min (80 atoms, 4 k-points, 11 steps) on 16 vCPUs (AMD EPYC), summing to 20 min.", "r²SCAN+rVV10 single point with band energies, 4 runs (spin-polarised, cell with vacuum): from 42 s (20 atoms, 36 k-points, bands at 17 k-points) to 9.7 min (80 atoms, 9 k-points, bands at 12 k-points) on 16 vCPUs (AMD EPYC), summing to 17 min.", "r²SCAN+rVV10 single point with band energies (5 atoms, 54 k-points, bands at 1 k-point, spin-polarised): 9 s on 4 vCPUs (AMD EPYC).", "HSE06 single point, 2 runs (spin-polarised): 12 s (5 atoms, 54 k-points) and 61 s (15 atoms, 9 k-points, cell with vacuum) on 16 vCPUs (AMD EPYC).", "Together these used 18 vCPU-hours.", "These runs were for 6 cuts of its faces together."]}}